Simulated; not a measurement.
{"formula": "Nb2O5", "space_group": "C2", "property": "electric field gradients and quadrupole couplings", "method": {"name": "r²SCAN", "program": "dft", "known_error": "In our tests on 74 crystals, 83 quadrupole couplings of various elements lay typically 10% from the measured ones, and within 25% four times in five, though small ones can be far off."}, "notes": ["The gradients are for atoms at rest. Vzz is the tensor's principal value of largest size. A coupling is the size of eQVzz/h, for the isotope's tabulated quadrupole moment Q (Stone, IAEA, INDC(NDS)-0833, 2021). A site's number counts its element's sites in the structure's order.", "The remaining notes are on the crystal's structure and ground state.", "The gap in r²SCAN is typically 20 to 30% too narrow, by our tests."], "caution": "Some of these results are doubtful; see the notes after them.", "structure": {"cell": {"a": 6.09, "b": 5.152, "c": 5.763, "beta": 118.44}, "sites": [["Nb", "4c", 0.1907, 0, 0.7944], ["O", "2a", 0, 0.242, 0], ["O", "4c", 0.0766, 0.6739, 0.853], ["O", "4c", 0.1758, 0.0225, 0.4634]], "relaxed_in": "r²SCAN", "starting_structure": "a calculated one from the Materials Project"}, "values": {"sites": {"Nb": {"Vzz_1e21_V_per_m2": -16.7, "asymmetry": 0.85, "Vzz_axis": "at 44° to its shortest bond (to O)", "isotope": "93Nb", "quadrupole_coupling_size_MHz": 130, "highest_NQR_line_MHz": 20.3}, "O1": {"Vzz_1e21_V_per_m2": 2.72, "asymmetry": 0.81, "isotope": "17O", "quadrupole_coupling_size_MHz": 1.69, "highest_NQR_line_MHz": 0.46}, "O2": {"Vzz_1e21_V_per_m2": -4.19, "asymmetry": 0.82, "isotope": "17O", "quadrupole_coupling_size_MHz": 2.59, "highest_NQR_line_MHz": 0.706}, "O3": {"Vzz_1e21_V_per_m2": 2.6, "asymmetry": 0.67, "isotope": "17O", "quadrupole_coupling_size_MHz": 1.61, "highest_NQR_line_MHz": 0.449}}}, "ground_state": {"method": "r²SCAN", "program": "dft", "energy_above_hull_meV_per_atom": 354, "magnetic_order": "none"}, "notes_on_the_results": {"notes": ["By Löwdin's projections, Nb's d orbitals hold 3.02 electrons, and dxy + dx²−y² − (dxz + dyz)/2 − dz² is −0.10, with z along the axis of Vzz. These counts move charge from anions to cations, so they compare only between sites with like neighbours, and to about 0.03 electron. A positive imbalance makes Vzz more positive, but uneven p orbitals, which aren't counted, often outweigh it.", "Where the asymmetry is near 1, Vzz's sign and axis say little.", "The remaining notes are on the crystal's structure and ground state.", "The crystal lies 354 meV per atom above another structure of this formula, a measured one (COD 1528678) in space group C2/c."]}, "run_times": {"this_property": ["r²SCAN single point with electric field gradients (7 atoms, 490 k-points): 10 s on 4 vCPUs (AMD EPYC).", "r²SCAN single point (7 atoms, 490 k-points): 11 s on 4 vCPUs (AMD EPYC).", "Together these used 84 vCPU-seconds."]}}